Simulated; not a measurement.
{"series": "dissociative adsorption, as the face changes (reaction: PH₂C(CH₃)₃(g) → PHC(CH₃)₃* + H*; crystal: GaP; cover of the other sites: none)", "what_changes": "the face", "about": "These values are gathered from the members' own records, and the series may have further members that aren't given here. A pair of members is compared in the methods that have both. The methods disagree on it if two put it in opposite orders, each by more than any stated margin, and it's otherwise too close to tell if one is within that margin. Signs are counted likewise. A percentage is null where the mean size is within the margin. Agreement between methods doesn't show that they're right.", "quantities": [{"quantity": "the barrier from the lowest earlier minimum on the surface to the saddle, in eV", "methods_and_checks": ["Plane-wave PAW DFT on slabs in VASP 6.6.1, with no zero-point terms. A learned potential proposed the structures, r²SCAN+rVV10 converged them, and any other method is a single point on those. This sort of step missed our check against measurements. Against 3 measured activation energies of hydrides' and HCl's sticking on Si(001) and Ge(001), with zero-point terms added and the lowest of our mechanisms for each, r²SCAN+rVV10 was off by 0.33 eV on average (98% of their mean size), and too low in each. On the same structures the error was 0.26 eV (77%) in HSE06-D3(BJ), 0.21 eV (62%) in rev-vdW-DF2, 0.19 eV (57%) in RPBE. An apparent activation energy of sticking is only a rough measure of the saddle's energy from the gas. These checks, and any counts of repeated searches, are from calculations in our DFT code, another code. On our DFT code's structures for 81 cases, VASP's barriers and energies differed from that code's by a mean 0.016 eV in r²SCAN+rVV10 (1.4% of their mean size), by 0.009 eV or less in HSE06-D3(BJ) and RPBE (under 1%), and by 0.031 eV in rev-vdW-DF2 (3%). In the 38 quickest of 64 cases that were repeated whole, r²SCAN+rVV10's values differed by a median 0.013 eV (1%). But three of those searches ended with another path or site, and had values up to fourfold, or 1.5 eV, apart. RPBE has no dispersion term, so can put a state that dispersion binds, as it does a large adsorbed molecule, far too high. The methods' agreement is therefore also counted without it."], "members": [{"member": "(001)-2×4 with mixed dimers, at the two atoms of one dimer (bare Ga and bare P)", "r²SCAN+rVV10": 1.07, "HSE06-D3(BJ)": 1.12, "rev-vdW-DF2": 1.01, "RPBE": 0.9}, {"member": "(110), at two bonded surface atoms (bare Ga and bare P)", "note": "Its reaction energy is for the product in which PHC(CH₃)₃ goes to the P atom and H to the Ga atom, and its other values are for a path on which PHC(CH₃)₃ goes to the Ga atom and H to the P atom.", "r²SCAN+rVV10": 1.33, "HSE06-D3(BJ)": 1.4, "rev-vdW-DF2": 1.25, "RPBE": 1.22}], "agreement": {"margin": 0.03, "all methods but RPBE": {"on_each_member's_sign": {"agree": 2, "disagree": 0}, "on_each_pair's_order": {"agree": 1, "disagree": 0}}, "all methods": {"on_each_member's_sign": {"agree": 2, "disagree": 0}, "on_each_pair's_order": {"agree": 1, "disagree": 0}}, "HSE06-D3(BJ) against r²SCAN+rVV10": {"on_each_member's_sign": {"agree": 2, "disagree": 0}, "on_each_pair's_order": {"agree": 1, "disagree": 0}, "mean_difference": 0.06, "mean_absolute_difference_as_percent_of_the_mean_size": 5.0, "mean_absolute_difference_in_changes_between_members_as_percent_of_their_mean_size": 7.7}, "rev-vdW-DF2 against r²SCAN+rVV10": {"on_each_member's_sign": {"agree": 2, "disagree": 0}, "on_each_pair's_order": {"agree": 1, "disagree": 0}, "mean_difference": -0.07, "mean_absolute_difference_as_percent_of_the_mean_size": 5.8, "mean_absolute_difference_in_changes_between_members_as_percent_of_their_mean_size": 7.7}, "RPBE against r²SCAN+rVV10": {"on_each_member's_sign": {"agree": 2, "disagree": 0}, "on_each_pair's_order": {"agree": 1, "disagree": 0}, "mean_difference": -0.14, "mean_absolute_difference_as_percent_of_the_mean_size": 11.7, "mean_absolute_difference_in_changes_between_members_as_percent_of_their_mean_size": 23.1}}}, {"quantity": "the largest rise on the whole way from the reactants to the products, any desorption included, in eV", "methods_and_checks": ["Plane-wave PAW DFT on slabs in VASP 6.6.1, with no zero-point terms. A learned potential proposed the structures, r²SCAN+rVV10 converged them, and any other method is a single point on those. This sort of step missed our check against measurements. Against 3 measured activation energies of hydrides' and HCl's sticking on Si(001) and Ge(001), with zero-point terms added and the lowest of our mechanisms for each, r²SCAN+rVV10 was off by 0.33 eV on average (98% of their mean size), and too low in each. On the same structures the error was 0.26 eV (77%) in HSE06-D3(BJ), 0.21 eV (62%) in rev-vdW-DF2, 0.19 eV (57%) in RPBE. An apparent activation energy of sticking is only a rough measure of the saddle's energy from the gas. These checks, and any counts of repeated searches, are from calculations in our DFT code, another code. On our DFT code's structures for 81 cases, VASP's barriers and energies differed from that code's by a mean 0.016 eV in r²SCAN+rVV10 (1.4% of their mean size), by 0.009 eV or less in HSE06-D3(BJ) and RPBE (under 1%), and by 0.031 eV in rev-vdW-DF2 (3%). In the 38 quickest of 64 cases that were repeated whole, r²SCAN+rVV10's values differed by a median 0.013 eV (1%). But three of those searches ended with another path or site, and had values up to fourfold, or 1.5 eV, apart. RPBE has no dispersion term, so can put a state that dispersion binds, as it does a large adsorbed molecule, far too high. The methods' agreement is therefore also counted without it."], "members": [{"member": "(001)-2×4 with mixed dimers, at the two atoms of one dimer (bare Ga and bare P)", "r²SCAN+rVV10": 1.07, "HSE06-D3(BJ)": 1.12, "rev-vdW-DF2": 1.01, "RPBE": 0.9}, {"member": "(110), at two bonded surface atoms (bare Ga and bare P)", "note": "Its reaction energy is for the product in which PHC(CH₃)₃ goes to the P atom and H to the Ga atom, and its other values are for a path on which PHC(CH₃)₃ goes to the Ga atom and H to the P atom.", "r²SCAN+rVV10": 1.33, "HSE06-D3(BJ)": 1.4, "rev-vdW-DF2": 1.25, "RPBE": 1.22}], "agreement": {"margin": 0.03, "all methods but RPBE": {"on_each_member's_sign": {"agree": 2, "disagree": 0}, "on_each_pair's_order": {"agree": 1, "disagree": 0}}, "all methods": {"on_each_member's_sign": {"agree": 2, "disagree": 0}, "on_each_pair's_order": {"agree": 1, "disagree": 0}}, "HSE06-D3(BJ) against r²SCAN+rVV10": {"on_each_member's_sign": {"agree": 2, "disagree": 0}, "on_each_pair's_order": {"agree": 1, "disagree": 0}, "mean_difference": 0.06, "mean_absolute_difference_as_percent_of_the_mean_size": 5.0, "mean_absolute_difference_in_changes_between_members_as_percent_of_their_mean_size": 7.7}, "rev-vdW-DF2 against r²SCAN+rVV10": {"on_each_member's_sign": {"agree": 2, "disagree": 0}, "on_each_pair's_order": {"agree": 1, "disagree": 0}, "mean_difference": -0.07, "mean_absolute_difference_as_percent_of_the_mean_size": 5.8, "mean_absolute_difference_in_changes_between_members_as_percent_of_their_mean_size": 7.7}, "RPBE against r²SCAN+rVV10": {"on_each_member's_sign": {"agree": 2, "disagree": 0}, "on_each_pair's_order": {"agree": 1, "disagree": 0}, "mean_difference": -0.14, "mean_absolute_difference_as_percent_of_the_mean_size": 11.7, "mean_absolute_difference_in_changes_between_members_as_percent_of_their_mean_size": 23.1}}}, {"quantity": "the saddle's energy from the gas, in eV", "methods_and_checks": ["Plane-wave PAW DFT on slabs in VASP 6.6.1, with no zero-point terms. A learned potential proposed the structures, r²SCAN+rVV10 converged them, and any other method is a single point on those. This sort of step missed our check against measurements. Against 3 measured activation energies of hydrides' and HCl's sticking on Si(001) and Ge(001), with zero-point terms added and the lowest of our mechanisms for each, r²SCAN+rVV10 was off by 0.33 eV on average (98% of their mean size), and too low in each. On the same structures the error was 0.26 eV (77%) in HSE06-D3(BJ), 0.21 eV (62%) in rev-vdW-DF2, 0.19 eV (57%) in RPBE. An apparent activation energy of sticking is only a rough measure of the saddle's energy from the gas. These checks, and any counts of repeated searches, are from calculations in our DFT code, another code. On our DFT code's structures for 81 cases, VASP's barriers and energies differed from that code's by a mean 0.016 eV in r²SCAN+rVV10 (1.4% of their mean size), by 0.009 eV or less in HSE06-D3(BJ) and RPBE (under 1%), and by 0.031 eV in rev-vdW-DF2 (3%). In the 38 quickest of 64 cases that were repeated whole, r²SCAN+rVV10's values differed by a median 0.013 eV (1%). But three of those searches ended with another path or site, and had values up to fourfold, or 1.5 eV, apart. RPBE has no dispersion term, so can put a state that dispersion binds, as it does a large adsorbed molecule, far too high. The methods' agreement is therefore also counted without it."], "members": [{"member": "(001)-2×4 with mixed dimers, at the two atoms of one dimer (bare Ga and bare P)", "r²SCAN+rVV10": -0.06, "HSE06-D3(BJ)": -0.09, "rev-vdW-DF2": 0.04, "RPBE": 0.53}, {"member": "(110), at two bonded surface atoms (bare Ga and bare P)", "note": "Its reaction energy is for the product in which PHC(CH₃)₃ goes to the P atom and H to the Ga atom, and its other values are for a path on which PHC(CH₃)₃ goes to the Ga atom and H to the P atom.", "r²SCAN+rVV10": 0.03, "HSE06-D3(BJ)": -0.08, "rev-vdW-DF2": 0.11, "RPBE": 0.92}], "agreement": {"margin": 0.03, "all methods but RPBE": {"on_each_member's_sign": {"agree": 0, "disagree": 2}, "on_each_pair's_order": {"agree": 0, "disagree": 0, "too_close_to_tell": 1}}, "all methods": {"on_each_member's_sign": {"agree": 0, "disagree": 2}, "on_each_pair's_order": {"agree": 0, "disagree": 0, "too_close_to_tell": 1}}, "HSE06-D3(BJ) against r²SCAN+rVV10": {"on_each_member's_sign": {"agree": 1, "disagree": 0, "too_close_to_tell": 1}, "on_each_pair's_order": {"agree": 0, "disagree": 0, "too_close_to_tell": 1}, "mean_difference": -0.07, "mean_absolute_difference_as_percent_of_the_mean_size": 155.6, "mean_absolute_difference_in_changes_between_members_as_percent_of_their_mean_size": 88.9}, "rev-vdW-DF2 against r²SCAN+rVV10": {"on_each_member's_sign": {"agree": 0, "disagree": 1, "too_close_to_tell": 1}, "on_each_pair's_order": {"agree": 1, "disagree": 0}, "mean_difference": 0.09, "mean_absolute_difference_as_percent_of_the_mean_size": 200.0, "mean_absolute_difference_in_changes_between_members_as_percent_of_their_mean_size": 22.2}, "RPBE against r²SCAN+rVV10": {"on_each_member's_sign": {"agree": 0, "disagree": 1, "too_close_to_tell": 1}, "on_each_pair's_order": {"agree": 1, "disagree": 0}, "mean_difference": 0.74, "mean_absolute_difference_as_percent_of_the_mean_size": 1644.4, "mean_absolute_difference_in_changes_between_members_as_percent_of_their_mean_size": 333.3}}}, {"quantity": "the adsorption energy, in eV", "methods_and_checks": ["Plane-wave PAW DFT on slabs in VASP 6.6.1, with no zero-point terms. A learned potential proposed the structures, r²SCAN+rVV10 converged them, and any other method is a single point on those. This sort of step missed our check against measurements. Against 3 measured activation energies of hydrides' and HCl's sticking on Si(001) and Ge(001), with zero-point terms added and the lowest of our mechanisms for each, r²SCAN+rVV10 was off by 0.33 eV on average (98% of their mean size), and too low in each. On the same structures the error was 0.26 eV (77%) in HSE06-D3(BJ), 0.21 eV (62%) in rev-vdW-DF2, 0.19 eV (57%) in RPBE. An apparent activation energy of sticking is only a rough measure of the saddle's energy from the gas. These checks, and any counts of repeated searches, are from calculations in our DFT code, another code. On our DFT code's structures for 81 cases, VASP's barriers and energies differed from that code's by a mean 0.016 eV in r²SCAN+rVV10 (1.4% of their mean size), by 0.009 eV or less in HSE06-D3(BJ) and RPBE (under 1%), and by 0.031 eV in rev-vdW-DF2 (3%). In the 38 quickest of 64 cases that were repeated whole, r²SCAN+rVV10's values differed by a median 0.013 eV (1%). But three of those searches ended with another path or site, and had values up to fourfold, or 1.5 eV, apart. RPBE has no dispersion term, so can put a state that dispersion binds, as it does a large adsorbed molecule, far too high. The methods' agreement is therefore also counted without it."], "members": [{"member": "(001)-2×4 with mixed dimers, at the two atoms of one dimer (bare Ga and bare P)", "r²SCAN+rVV10": -1.13, "HSE06-D3(BJ)": -1.21, "rev-vdW-DF2": -0.97, "RPBE": -0.37}, {"member": "(110), at two bonded surface atoms (bare Ga and bare P)", "note": "Its reaction energy is for the product in which PHC(CH₃)₃ goes to the P atom and H to the Ga atom, and its other values are for a path on which PHC(CH₃)₃ goes to the Ga atom and H to the P atom.", "r²SCAN+rVV10": -1.3, "HSE06-D3(BJ)": -1.48, "rev-vdW-DF2": -1.14, "RPBE": -0.3}], "agreement": {"margin": 0.03, "all methods but RPBE": {"on_each_member's_sign": {"agree": 2, "disagree": 0}, "on_each_pair's_order": {"agree": 1, "disagree": 0}}, "all methods": {"on_each_member's_sign": {"agree": 2, "disagree": 0}, "on_each_pair's_order": {"agree": 0, "disagree": 1}}, "HSE06-D3(BJ) against r²SCAN+rVV10": {"on_each_member's_sign": {"agree": 2, "disagree": 0}, "on_each_pair's_order": {"agree": 1, "disagree": 0}, "mean_difference": -0.13, "mean_absolute_difference_as_percent_of_the_mean_size": 10.7, "mean_absolute_difference_in_changes_between_members_as_percent_of_their_mean_size": 58.8}, "rev-vdW-DF2 against r²SCAN+rVV10": {"on_each_member's_sign": {"agree": 2, "disagree": 0}, "on_each_pair's_order": {"agree": 1, "disagree": 0}, "mean_difference": 0.16, "mean_absolute_difference_as_percent_of_the_mean_size": 13.2, "mean_absolute_difference_in_changes_between_members_as_percent_of_their_mean_size": 0.0}, "RPBE against r²SCAN+rVV10": {"on_each_member's_sign": {"agree": 2, "disagree": 0}, "on_each_pair's_order": {"agree": 0, "disagree": 1}, "mean_difference": 0.88, "mean_absolute_difference_as_percent_of_the_mean_size": 72.4, "mean_absolute_difference_in_changes_between_members_as_percent_of_their_mean_size": 141.2}}}, {"quantity": "the reaction energy, in eV", "methods_and_checks": ["Plane-wave PAW DFT on slabs in VASP 6.6.1, with no zero-point terms. A learned potential proposed the structures, r²SCAN+rVV10 converged them, and any other method is a single point on those. This sort of step missed our check against measurements. Against 3 measured activation energies of hydrides' and HCl's sticking on Si(001) and Ge(001), with zero-point terms added and the lowest of our mechanisms for each, r²SCAN+rVV10 was off by 0.33 eV on average (98% of their mean size), and too low in each. On the same structures the error was 0.26 eV (77%) in HSE06-D3(BJ), 0.21 eV (62%) in rev-vdW-DF2, 0.19 eV (57%) in RPBE. An apparent activation energy of sticking is only a rough measure of the saddle's energy from the gas. These checks, and any counts of repeated searches, are from calculations in our DFT code, another code. On our DFT code's structures for 81 cases, VASP's barriers and energies differed from that code's by a mean 0.016 eV in r²SCAN+rVV10 (1.4% of their mean size), by 0.009 eV or less in HSE06-D3(BJ) and RPBE (under 1%), and by 0.031 eV in rev-vdW-DF2 (3%). In the 38 quickest of 64 cases that were repeated whole, r²SCAN+rVV10's values differed by a median 0.013 eV (1%). But three of those searches ended with another path or site, and had values up to fourfold, or 1.5 eV, apart. RPBE has no dispersion term, so can put a state that dispersion binds, as it does a large adsorbed molecule, far too high. The methods' agreement is therefore also counted without it."], "members": [{"member": "(001)-2×4 with mixed dimers, at the two atoms of one dimer (bare Ga and bare P)", "r²SCAN+rVV10": -1.05, "HSE06-D3(BJ)": -1.16, "rev-vdW-DF2": -0.92, "RPBE": -0.31}, {"member": "(110), at two bonded surface atoms (bare Ga and bare P)", "note": "Its reaction energy is for the product in which PHC(CH₃)₃ goes to the P atom and H to the Ga atom, and its other values are for a path on which PHC(CH₃)₃ goes to the Ga atom and H to the P atom.", "r²SCAN+rVV10": -1.07, "HSE06-D3(BJ)": -1.25, "rev-vdW-DF2": -0.99, "RPBE": -0.01}], "agreement": {"margin": 0.03, "all methods but RPBE": {"on_each_member's_sign": {"agree": 2, "disagree": 0}, "on_each_pair's_order": {"agree": 0, "disagree": 0, "too_close_to_tell": 1}}, "all methods": {"on_each_member's_sign": {"agree": 1, "disagree": 0, "too_close_to_tell": 1}, "on_each_pair's_order": {"agree": 0, "disagree": 1}}, "HSE06-D3(BJ) against r²SCAN+rVV10": {"on_each_member's_sign": {"agree": 2, "disagree": 0}, "on_each_pair's_order": {"agree": 0, "disagree": 0, "too_close_to_tell": 1}, "mean_difference": -0.145, "mean_absolute_difference_as_percent_of_the_mean_size": 13.7, "mean_absolute_difference_in_changes_between_members_as_percent_of_their_mean_size": null}, "rev-vdW-DF2 against r²SCAN+rVV10": {"on_each_member's_sign": {"agree": 2, "disagree": 0}, "on_each_pair's_order": {"agree": 0, "disagree": 0, "too_close_to_tell": 1}, "mean_difference": 0.105, "mean_absolute_difference_as_percent_of_the_mean_size": 9.9, "mean_absolute_difference_in_changes_between_members_as_percent_of_their_mean_size": null}, "RPBE against r²SCAN+rVV10": {"on_each_member's_sign": {"agree": 1, "disagree": 0, "too_close_to_tell": 1}, "on_each_pair's_order": {"agree": 0, "disagree": 0, "too_close_to_tell": 1}, "mean_difference": 0.9, "mean_absolute_difference_as_percent_of_the_mean_size": 84.9, "mean_absolute_difference_in_changes_between_members_as_percent_of_their_mean_size": null}}}]}